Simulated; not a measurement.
{"formula": "Sc4GaSiN2", "space_group": "P-6m2", "property": "relaxed structure and formation energy", "method": {"name": "r²SCAN", "program": "dft", "known_error": "On compounds other than oxides and halides in our tests, it missed measured formation enthalpies by 0.06 eV per atom and volumes by 1.6% on average. Its competing phases and elements may have used any of our builds. Put on one zero, their energies agreed within 0.13 meV per atom in nine of ten, but about one magnetic run in fifty ended in another state."}, "notes": ["A learned potential took the relaxation's first steps, and DFT finished it. No distortion of lower symmetry was looked for, except any that an order of spins or orbitals brings, so the crystal may be unstable against one.", "The hull is built from a list of measured and predicted phases of these elements, in the same method. Most of those were relaxed by a learned potential and then loosely by DFT, which in a few left the potential's cell as it was.", "In our tests the cohesive energies of 22 transition metals missed by 0.4 eV per atom on average, and a compound carries its elements' errors in proportion.", "The states at the Fermi level are averaged over about 0.1 eV.", "A label such as Sc1 counts that element's sites, in the structure's order.", "Our list of phases has no other structure of this formula, so none was compared."], "values": {"formation_energy_eV_per_atom": -1.347, "energy_above_hull_meV_per_atom": 137, "cohesive_energy_eV_per_atom": 5.5, "band_gap_eV": 0.0, "states_at_fermi_level_per_eV_per_atom": 0.41, "unenhanced_sommerfeld_coefficient_mJ_per_K2_per_mol_of_atoms": 0.96, "density_g_per_cm3": 4.13, "volume_Å3_per_atom": 15.38, "magnetic_order": "none", "dimensions_of_bonding": 3, "is_polar": false, "nearest_neighbours_Å": {"Sc–N": 2.22, "Sc–Si": 2.82, "Sc–Ga": 2.94}, "neighbours": {"Sc1": "3 N at 2.23 Å, 3 Si at 2.82 Å and 9 Sc (3 at 3.08 and 6 at 3.22 Å)", "Sc2": "3 N at 2.22 Å, 3 Ga at 2.94 Å and 9 Sc (3 at 3.08 and 6 at 3.22 Å)", "Ga": "6 Sc at 2.94 Å and 6 Ga at 3.22 Å [anticuboctahedron]", "Si": "6 Sc at 2.82 Å", "N": "6 Sc (3 at 2.22 and 3 at 2.23 Å) [NSc₆ octahedron]"}, "shortest_distances_of_other_pairs_Å": {"Si–Si": 3.22}, "lowest_mixture_of_other_formulas": [{"formula": "ScN", "space_group": "Fm-3m", "share_of_atoms": 0.5, "formation_energy_eV_per_atom": -2.18, "structure_is_from": "the Materials Project"}, {"formula": "Sc2GaSi", "space_group": "P2_1/m", "share_of_atoms": 0.5, "formation_energy_eV_per_atom": -0.789, "structure_is_from": "OQMD"}], "energy_above_that_mixture_meV_per_atom": 137}, "structure": {"cell": {"a": 3.22, "c": 13.701}, "sites": [["Sc", "2g", 0, 0, 0.3453], ["Sc", "2h", "1/3", "2/3", 0.1659], ["Ga", "1a", 0, 0, 0], ["Si", "1d", "1/3", "2/3", 0.5], ["N", "2i", "2/3", "1/3", 0.2551]], "relaxed_in": "r²SCAN", "before_relaxation": {"source": "a calculated one from the Open Quantum Materials Database", "space_group": "P-6m2", "cell": {"a": 3.211, "c": 13.779}, "sites": [["Sc", "2g", 0, 0, 0.3452], ["Sc", "2h", "1/3", "2/3", 0.1664], ["Ga", "1a", 0, 0, 0], ["Si", "1d", "1/3", "2/3", 0.5], ["N", "2i", "2/3", "1/3", 0.2551]]}}, "notes_on_the_results": {"notes": ["Through its 3 N, each Sc shares edges with 3 Sc, and corners with 9 Sc (Sc–N–Sc 92 to 180°). That count leaves out Ga and Si.", "The formation energy is relative to hcp Sc (ferromagnetic in r²SCAN, unlike the real metal; the moments lower that metal by about 40 meV per Sc atom), α-Ga, diamond Si and N₂ molecules.", "No lower state came from starting with parallel spins."]}, "run_times": {"relaxation_and_ground_state": ["The learned potential PET-MAD, first guess at the structure, which DFT may not use (8 atoms): 11 s on 4 vCPUs (Intel Xeon).", "r²SCAN single point, 5 runs (8 atoms): from 7 s (363 k-points, light settings) to 15 s (900 k-points) on 4 vCPUs, summing to 57 s.", "r²SCAN relaxation (8 atoms, 432 k-points, 5 steps): 14 s on 4 vCPUs (AMD EPYC).", "r²SCAN single point with band energies (8 atoms, 432 k-points, bands at 150 k-points): 18 s on 4 vCPUs (AMD EPYC).", "Together these used 6.7 vCPU-minutes."]}}